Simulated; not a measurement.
{"formula": "Zr2Ru3Al", "space_group": "P4/mmm", "property": "electric field gradients and quadrupole couplings", "method": {"name": "r²SCAN", "program": "dft", "known_error": "In our tests on 74 crystals, 83 quadrupole couplings of various elements lay typically 10% from the measured ones, and within 25% four times in five, though small ones can be far off."}, "notes": ["The gradients are for atoms at rest. Vzz is the tensor's principal value of largest size. A coupling is the size of eQVzz/h, for the isotope's tabulated quadrupole moment Q (Stone, IAEA, INDC(NDS)-0833, 2021). A site's number counts its element's sites in the structure's order."], "caution": "Some of these results are doubtful; see the notes after them.", "structure": {"cell": {"a": 3.196, "c": 9.404}, "sites": [["Zr", "2g", 0, 0, 0.1777], ["Ru", "1c", 0.5, 0.5, 0], ["Ru", "2h", 0.5, 0.5, 0.3464], ["Al", "1b", 0, 0, 0.5]], "relaxed_in": "r²SCAN", "starting_structure": "a calculated one from the Alexandria database"}, "values": {"sites": {"Zr": {"Vzz_1e21_V_per_m2": 0.2, "asymmetry": 0.0, "isotope": "91Zr", "quadrupole_coupling_size_MHz": 0.852, "highest_NQR_line_MHz": 0.255}, "Ru1": {"Vzz_1e21_V_per_m2": 1.13, "asymmetry": 0.0, "isotope": "101Ru", "quadrupole_coupling_size_MHz": 12.6, "highest_NQR_line_MHz": 3.77}, "Ru2": {"Vzz_1e21_V_per_m2": -5.46, "asymmetry": 0.0, "isotope": "101Ru", "quadrupole_coupling_size_MHz": 60.7, "highest_NQR_line_MHz": 18.2}, "Al": {"Vzz_1e21_V_per_m2": -1.19, "asymmetry": 0.0, "Vzz_axis": "along c", "isotope": "27Al", "quadrupole_coupling_size_MHz": 4.21, "highest_NQR_line_MHz": 1.26}}}, "ground_state": {"method": "r²SCAN", "program": "dft", "energy_above_hull_meV_per_atom": 26, "magnetic_order": "none"}, "notes_on_the_results": {"notes": ["By Löwdin's projections, Al's p orbital along the axis of Vzz holds 0.81 electrons, and the two across it 0.70 each on average. These counts move charge from anions to cations, so they compare only between sites with like neighbours, and to about 0.03 electron. In our tests an imbalance of under 0.2 electron followed the gradient poorly.", "At Zr, Ru1 and Ru2, a coarser mesh of k-points may change the gradient by up to a quarter, or by 0.04 × 10²¹ V/m² where it is small."]}, "run_times": {"this_property": ["r²SCAN single point with electric field gradients (6 atoms, 3,888 k-points): 9 s on 16 vCPUs (AMD EPYC).", "r²SCAN single point with electric field gradients (6 atoms, 1,960 k-points): 17 s on 4 vCPUs (AMD EPYC).", "r²SCAN single point (6 atoms, 968 k-points): 10 s on 4 vCPUs (AMD EPYC).", "Together these used 4.2 vCPU-minutes."]}}